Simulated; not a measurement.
{"formula": "RbBS3", "space_group": "P2_1/c", "property": "electronic permittivity and Born charges", "method": {"name": "HSE06 perturbation theory, with the ions held, on the structure from r²SCAN", "program": "dft", "known_error": "In our tests of HSE06 on 19 crystals without moments, the electronic permittivity was typically 2% from the measured one, and at worst 35% too low."}, "notes": ["The indices and the reflectance, at normal incidence, hold well below the gap and above the vibrations, and the polarisability is by Clausius and Mossotti's relation. A single permittivity is a mean over directions, and the single index and the reflectance follow from the mean electronic permittivity. The principal indices are listed lowest first, and the birefringence is their spread.", "Tensors have x along a and y in the plane of a and b, and a Born tensor is that of the atom at its site's listed position, with a row for each direction of the field. An element's sites are numbered in the structure's order.", "The structure's stability wasn't tested in HSE06.", "The remaining notes are on the crystal's structure and ground state.", "The gap in r²SCAN is typically 20 to 30% too narrow, by our tests."], "caution": "Some of these results are doubtful; see the notes after them.", "values": {"electronic_permittivity": 3.6, "refractive_index": 1.9, "principal_refractive_indices": [1.776, 1.826, 2.078], "birefringence": 0.302, "reflectance_below_the_gap": 0.096, "electronic_polarisability_Å3_per_formula_unit": 13.3, "electronic_permittivity_tensor": [[3.18, 0, -0.19], [0, 3.34, 0], [-0.19, 0, 4.29]], "born_charges_e": [{"site": "Rb", "mean": 1.34, "tensor": [[1.39, -0.09, 0], [-0.08, 1.4, 0.03], [0.02, 0.06, 1.23]]}, {"site": "B", "mean": 1.27, "tensor": [[1.07, -0.08, -0.36], [0.04, 0.89, -0.08], [-0.82, -0.09, 1.85]]}, {"site": "S1", "mean": -1.26, "tensor": [[-1.03, -0.25, 0.32], [-0.15, -0.85, 0.06], [0.33, 0.13, -1.9]]}, {"site": "S2", "mean": -0.65, "tensor": [[-0.6, 0.11, 0.1], [0.05, -0.8, 0.17], [0.16, 0.18, -0.55]]}, {"site": "S3", "mean": -0.7, "tensor": [[-0.84, 0.14, -0.06], [0.2, -0.64, 0.25], [0.32, 0.12, -0.62]]}]}, "structure": {"cell": {"a": 7.128, "b": 11.925, "c": 5.83, "beta": 105.04}, "sites": [["Rb", "4e", 0.2412, 0.0802, 0.2976], ["B", "4e", 0.2084, 0.7317, 0.1839], ["S", "4e", 0.0557, 0.6962, 0.8731], ["S", "4e", 0.31, 0.5972, 0.348], ["S", "4e", 0.4337, 0.6772, 0.6689]], "relaxed_in": "r²SCAN", "starting_structure": "a measured one from the Crystallography Open Database"}, "ground_state": {"method": "r²SCAN", "program": "dft", "energy_above_hull_meV_per_atom": 0, "magnetic_order": "none"}, "notes_on_the_results": {"notes": ["Those differ slightly, which adds to the error of any difference between the runs, and can by itself fail a check.", "The field's k-mesh was a little too coarse. So HSE06's response is corrected by two thirds of the change that r²SCAN shows from that mesh to a converged one, since HSE06's electronic permittivity changed by about that share in our tests. Uncorrected, the mean electronic permittivity is 3.57."]}, "run_times": {"this_property": ["HSE06 single point (20 atoms, 12 k-points): 16 s on 16 vCPUs (Intel Xeon).", "HSE06 DFPT permittivity and Born charges with their ground state (20 atoms, 12 k-points): 12 min on 32 vCPUs (Intel Xeon).", "r²SCAN DFPT permittivity and Born charges with their ground state (20 atoms, 12 k-points): 32 s on 16 vCPUs (AMD EPYC).", "r²SCAN DFPT permittivity and Born charges with their ground state (20 atoms, 40 k-points, further k-points of its own for the field's response): 20 s on 16 vCPUs (AMD EPYC).", "Together these used 6.5 vCPU-hours."]}}